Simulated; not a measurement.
{"formula": "SrNi2Sn2", "space_group": "C2/m", "property": "orbital make-up of the electronic states", "method": {"name": "r²SCAN, with Löwdin's projections of the states", "program": "our DFT code", "known_error": "In our tests on 61 crystals, our DFT code and VASP agreed within 0.05 eV on a centre and 1 point on a share nine times in ten, but another choice of orbitals often changes a share by 10 to 60% of itself, and typically moves a centre by 0.1 eV, or by 0.3 for an early metal's d and 0.7 for a metal's p."}, "notes": ["Our DFT code projects the states on free atoms' orbitals, made orthogonal by Löwdin's method, and our own script averages over energy, so counts and shares are approximate.", "A shell's centre is the mean energy of the middle 80% of its filled states, over all its element's atoms, and its marks are the means around their 10% and 90% points. Its count includes its share of the bonds, so a formally empty shell has one too.", "Energies are from the Fermi level, and states are counted down to −12 eV, or −17 for Sn 5s and Sn 5p. A shell may have gaps between its marks, so its centre is a mean and needn't be a level. Weight in a distant band can pull a mark far out, and the centre too.", "Densities of states are of both spins, and are converged to about 5%, except beside narrow peaks and in dips. Those at the Fermi level are averaged over about 0.1 eV, so beside a steep edge they take in its tail.", "The rest of the states lies in shells that aren't named, such as most elements' outer s, or in no orbital, as between the atoms. Most metals' empty p shells aren't projected on, so their neighbours' counts and shares take in part of that weight.", "The empty d shell of Sr is projected on for the shares, and not for the counts.", "The d shell of Sr is wide enough to take in part of the neighbours' states, so its weight at the Fermi level can be too high.", "These states are calculated without spin–orbit coupling, which would split Sn 5p."], "values": {"filled_shells": {"Ni 3d": {"electrons_per_atom": 9.0, "centre_eV": -1.67, "lower_mark_eV": -2.8, "upper_mark_eV": -0.8}, "Sn 5s": {"electrons_per_atom": 1.6, "centre_eV": -7.58, "lower_mark_eV": -9.3, "upper_mark_eV": -3.2}, "Sn 5p": {"electrons_per_atom": 3.2, "centre_eV": -2.75, "lower_mark_eV": -5.3, "upper_mark_eV": -0.6}}, "states_at_the_fermi_level_per_eV_per_atom": 0.53, "mean_states_per_eV_per_atom_in_ranges_from_the_fermi_level": {"−1.5 to 0 eV": 1.33, "−0.3 to 0 eV": 0.53, "0 to 0.3 eV": 0.48, "0 to 1.5 eV": 0.44}, "shares_at_the_fermi_level_percent": {"Ni 3d": 43, "Sn 5p": 32, "Sr 4d": 15, "Sn 5s": 4, "the rest": 7}, "states_at_the_fermi_level_per_eV_per_atom_of_its_element": {"Sr 4d": 0.38, "Ni 3d": 0.56, "Sn 5s": 0.049, "Sn 5p": 0.42}}, "structure": {"cell": {"a": 6.282, "b": 6.499, "c": 5.909, "beta": 116.96}, "sites": [["Sr", "2a", 0, 0, 0], ["Ni", "4h", 0, 0.2002, 0.5], ["Sn", "4i", 0.3825, 0, 0.7015]], "relaxed_in": "r²SCAN", "starting_structure": "a calculated one from the Alexandria database"}, "ground_state": {"method": "r²SCAN", "program": "our DFT code", "energy_above_hull_meV_per_atom": 20, "magnetic_order": "none"}, "notes_on_the_results": {"notes": ["Within 1.5 eV of the Fermi level the density of states, per eV and atom and averaged over about 0.1 eV, is highest (3.12) at −1.30 eV. It stays above half of that from −2.43 to −1.12 eV, which reaches beyond those 1.5 eV. Within 1.5 eV of the Fermi level it is lowest (0.29) at the upper end of that range."]}, "run_times": {"this_property": ["Our DFT code, r²SCAN single point with density of states, 2 runs (5 atoms, 567 k-points, 3,328-point k-mesh for the density of states): 23 to 30 s each on 16 vCPUs (AMD EPYC).", "Of these, the runs added for the analysis of the shells (methods run: r²SCAN) used 6.1 vCPU-minutes.", "Of these, the runs added for the analysis of the Fermi level (methods run: r²SCAN) used 8.0 vCPU-minutes.", "A calculation may also rest on runs that weren't added for it."]}}